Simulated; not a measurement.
{"formula": "In4Ga", "space_group": "P-1", "property": "relaxed structure and formation energy", "method": {"name": "r²SCAN", "program": "dft", "known_error": "On alloys and other crystals with few anions or none in our tests, it missed measured formation enthalpies by 0.05 eV per atom and volumes by 1.5% on average. Its competing phases and elements may have used any of our builds. Put on one zero, their energies agreed within 0.13 meV per atom in nine of ten, but about one magnetic run in fifty ended in another state."}, "notes": ["DFT took every step of the relaxation. No distortion of lower symmetry was looked for, except any that an order of spins or orbitals brings, so the crystal may be unstable against one.", "The hull is built from a list of measured and predicted phases of these elements, in the same method. Most of those were relaxed by a learned potential and then loosely by DFT, which in a few left the potential's cell as it was.", "The states at the Fermi level are averaged over about 0.1 eV.", "A label such as In1 counts that element's sites, in the structure's order.", "The formation energy is relative to tetragonal In and α-Ga."], "caution": "Some of these results are doubtful; see the notes after them.", "structure": {"cell": {"a": 5.627, "b": 5.443, "c": 8.621, "alpha": 78.65, "beta": 78.37, "gamma": 75.85}, "sites": [["In", "2i", 0.007, 0.263, 0.3767], ["In", "2i", 0.1879, 0.1985, 0.9875], ["In", "2i", 0.4359, 0.6717, 0.8233], ["In", "2i", 0.4324, 0.226, 0.6009], ["Ga", "2i", 0.1336, 0.7667, 0.2538]], "relaxed_in": "r²SCAN", "before_relaxation": {"source": "a calculated one from the Alexandria database", "space_group": "P-1", "cell": {"a": 5.6, "b": 5.905, "c": 8.649, "alpha": 77.91, "beta": 73.85, "gamma": 69.55}, "sites": [["In", "2i", 0.032, 0.2596, 0.3881], ["In", "2i", 0.2202, 0.2206, 0.9873], ["In", "2i", 0.3912, 0.7043, 0.8238], ["In", "2i", 0.4451, 0.2357, 0.5961], ["Ga", "2i", 0.1436, 0.7706, 0.2239]]}}, "values": {"formation_energy_eV_per_atom": 0.04, "energy_above_hull_meV_per_atom": 56, "cohesive_energy_eV_per_atom": 2.45, "band_gap_eV": 0.0, "states_at_fermi_level_per_eV_per_atom": 0.43, "unenhanced_sommerfeld_coefficient_mJ_per_K2_per_mol_of_atoms": 1.01, "density_g_per_cm3": 7.09, "volume_Å3_per_atom": 24.77, "magnetic_order": "none", "dimensions_of_bonding": 3, "is_polar": false, "nearest_neighbours_Å": {"In–Ga": 2.94}, "neighbours": {"In1": "3 Ga (1 at 2.94, 1 at 2.97 and 1 at 3.11 Å) and 9 In at 3.22 to 3.63 Å", "In2": "2 Ga at 2.97 Å and 9 In at 3.18 to 3.67 Å", "In3": "1 Ga at 3.03 Å and 10 In at 3.18 to 3.54 Å", "In4": "2 Ga at 2.97 and 3.17 Å and 10 In at 3.15 to 3.61 Å", "Ga": "8 In at 2.94 to 3.17 Å"}, "lowest_mixture_of_other_formulas": [{"formula": "In", "space_group": "Cmce", "share_of_atoms": 0.8, "formation_energy_eV_per_atom": -0.019, "lies_below_the_elements_reference": true, "structure_is_by_analogy": true}, {"formula": "Ga", "share_of_atoms": 0.2}], "energy_above_that_mixture_meV_per_atom": 56, "lower_form_from_a_second_start": {"space_group": "P-1", "cell": {"a": 5.78, "b": 5.534, "c": 8.59, "alpha": 76.94, "beta": 81.68, "gamma": 74.42}, "sites": [["In", "2i", -0.09, 0.329, 0.3776], ["In", "2i", 0.1542, 0.2153, 1.0004], ["In", "2i", 0.5499, 0.5332, 0.8185], ["In", "2i", 0.4685, 0.0928, 0.6578], ["Ga", "2i", 0.0557, 0.8343, 0.2825]]}}, "notes_on_the_results": {"notes": ["Started from a learned potential's guess instead, DFT relaxes the crystal into another form, with space group P-1 and 25.68 Å³ per atom, which is 5 meV per atom lower.", "Neighbours in that form: In1 has 3 Ga (1 at 2.87, 1 at 2.91 and 1 at 3.04 Å) and 10 In at 3.18 to 3.73 Å. In2 has 2 Ga at 2.93 and 2.96 Å and 8 In at 3.18 to 3.73 Å. In3 has 1 Ga at 2.80 Å and 7 In at 3.03 to 3.51 Å. In4 has 2 Ga at 2.93 and 3.01 Å and 9 In at 3.03 to 3.73 Å. Ga has 8 In at 2.80 to 3.04 Å.", "The other values and the later notes are of the crystal, and not of that form.", "Another structure of this formula, one from Alexandria in space group P-1 too, lies 5 meV per atom above the crystal, which counts as a tie, and has nearly the same volume.", "No moments survive from a start with parallel spins."]}, "run_times": {"relaxation_and_ground_state": ["The learned potential PET-MAD, first guess at the structure, which DFT may not use (10 atoms): 13 s on 4 vCPUs (Intel Xeon).", "r²SCAN single point, 2 runs (10 atoms, 48 k-points, spin-polarised): 40 s each on 4 vCPUs (Intel Xeon).", "r²SCAN single point, 6 runs (10 atoms): from 8 s (160 k-points, light settings) to 23 s (405 k-points) on 16 vCPUs (AMD EPYC), summing to 81 s.", "r²SCAN relaxation, 6 runs (10 atoms): from 7 s (75 k-points, 3 steps) to 81 s (405 k-points, 16 steps) on 16 vCPUs (AMD EPYC), summing to 3.8 min.", "r²SCAN single point with band energies (10 atoms, 196 k-points, bands at 502 k-points): 17 s on 16 vCPUs (AMD EPYC).", "Together these used 92 vCPU-minutes."]}}